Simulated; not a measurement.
{"formula": "Y2SnSe4", "space_group": "Cmcm", "property": "Bader charges", "method": {"name": "r²SCAN+rVV10, with Bader's analysis of the density", "program": "our DFT code", "known_error": "In our tests on over 100 crystals, our DFT code's and VASP's mean charges of an element differed by 0.01 e in the median, and by about 0.3 e at most, in perchlorates, where our DFT code's match a calculation with all the electrons."}, "notes": ["Sites are numbered by element in the order of the structure's list, and are given only where an element's atoms differ by 0.05 e or more.", "A Bader charge is not an oxidation state: in a salt it's usually smaller, and in an alloy it also counts how the atoms share the space.", "Our own script averages the atoms' charges, and gives any maximum of the density on a bond between two like atoms of a non-metal or metalloid to those atoms.", "The values leave out spin–orbit coupling.", "The remaining notes are on the crystal's structure and ground state.", "The gap in r²SCAN+rVV10 is typically 20 to 30% too narrow, by our tests."], "structure": {"cell": {"a": 4.073, "b": 13.429, "c": 13.965}, "sites": [["Y", "8f", 0, 0.3629, 0.066], ["Sn", "4c", 0, 0.1016, 0.25], ["Se", "4a", 0, 0, 0], ["Se", "4c", 0, 0.455, 0.25], ["Se", "8f", 0, 0.2711, 0.6174]], "relaxed_in": "r²SCAN+rVV10", "starting_structure": "a calculated one from the Alexandria database"}, "values": {"mean_charges_e": {"Y": 1.96, "Sn": 1.04, "Se": -1.24}, "charges_of_unlike_sites_e": {"Se1": -1.34, "Se2": -1.13, "Se3": -1.24}, "mean_basin_volumes_Å3": {"Y": 15.2, "Sn": 24.3, "Se": 34.1}}, "ground_state": {"method": "r²SCAN+rVV10", "program": "our DFT code", "energy_above_hull_meV_per_atom": 38, "magnetic_order": "none"}, "run_times": {"this_property": ["Our DFT code, r²SCAN+rVV10 single point with Bader charges (14 atoms, 96 k-points): 46 s on 4 vCPUs (AMD EPYC)."]}}